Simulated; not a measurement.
{"material": "amorphous SiO₂/largely crystalline HfO₂ with an oxide layer of 50% P and 50% W", "family": "dipole layers between amorphous silica and largely crystalline hafnia", "design": {"dopant": "W", "codopant": "P", "share": 50}, "added_cations_1e14_per_cm2": {"P": 3.63, "W": 3.63}, "method": "Learned potentials made this structure. NEP89 quenched the two films, and PET-MAD relaxed them, and then, with every mass set to 25 u, melted the middle of the stack at 5000 K, held it at 3200 K for 4.5 ps, cooled it to 1400 K in 9 ps and then to 100 K, and relaxed it. r²SCAN at 500 eV (PAW, Γ point, dipole correction) then relaxed it for up to 12 steps, towards 0.12 eV/Å. Atoms tagged 0 stayed where the potentials put them, and those tagged 2 moved as one body. The undoped stacks' and crystalline oxides' values were calculated beforehand in the DFT code, with the same PAW files. A threshold shift is the vacuum step of a blank, which is the same stack with a layer of HfO₂, less this stack's. In trials with P alone, no chain of bonds joined the silica to the hafnia in 3 of 16 cells. The shift of such a cell is that of two separate faces with the oxide between them, and not of a bonded gate stack.", "check_against_measurements": "This method missed its check: for six elements, differences between mean shifts were 0.32 V off, where 0.25 was allowed and predicting no change gives 0.44. That supports a large change's direction, and not its size. The other quantities are unchecked. No measured shift was compared for P. No measured shift was compared for W.", "limits": "There is no silicon channel, gate metal or fixed charge, and the layer was put at the interface by hand. The potentials have no explicit long-range electrostatics. PET-MAD's energies favour large dipoles more than r²SCAN's do, so it probably exaggerates differences between layers. The slab's free faces can set its gap. The melt's height is fixed by an assumed volume for each oxide, which the added thickness mostly repeats.", "note": "This is one small glass. Its step scatters from glass to glass by 0.6 to 1.2 V, depending on the layer, so only the mean of many is a prediction. A state's shares are as the DFT code divides it among the atoms, and another division would give other shares.", "zero_of_the_shifts": "The blank only adds HfO₂ to HfO₂, which should shift nothing, yet its vacuum step lies 0.26 ± 0.05 V from that of the stack with no layer, for an unknown cause. So the zero of these shifts is unsure by about that much, and those from the blank were mostly more negative than the measured ones.", "threshold_shift_of_all_cells_V": {"mean": -0.335, "standard_error": 0.097, "cells": 124, "mean_from_the_stack_with_no_layer": -0.058}, "r2SCAN": {"vacuum_step_hafnia_less_silica_eV": -0.236, "slab_gap_eV": 1.984, "highest_filled_state_shares": {"O": 0.96, "Si": 0.0, "Hf": 0.04, "W": 0.0, "P": 0.0}, "lowest_empty_state_shares": {"O": 0.4, "Si": 0.0, "Hf": 0.05, "W": 0.54, "P": 0.01}, "threshold_shift_V": -1.688, "largest_force_left_eV_per_angstrom": 1.234, "dopants": {"P": {"effective_coordination_number": 3.92, "oxygen_bond_angstrom": 1.539, "share_of_its_oxygens_on_Si": 0.12, "share_of_its_oxygens_on_Hf": 0.62}, "W": {"effective_coordination_number": 4.23, "oxygen_bond_angstrom": 1.807, "share_of_its_oxygens_on_Si": 0.06, "share_of_its_oxygens_on_Hf": 0.72}}, "Si_O_Si_bridges": 46, "oxygens_on_one_Si": 4, "O_O_bonds": 0}, "structure_from_the_learned_potentials": {"cell_angstrom": [10.5, 10.5, 31.0], "elements": "O O O O O Si O Si O O O O Si O Si O Si O Si O O O O Si O Si Si Si O Si O O O Si O Si Si O Si Si O O Si O O Si O Si O O O O O O O Si Si O O O O Si O O O O O O Si O O Si O O O O Hf O Hf Hf Hf Hf O O O O O O O Hf O O O O O O Hf O Hf Hf O O O O O O Hf O O O O Hf O Hf O O O Hf O Hf O O O O Hf O O O O O Hf Hf Hf O O Hf Hf O O Hf O Hf Hf Hf O O W O P P O O O O P O O O W W O P O W O O O O O O O O O O", "tags": "111010001010100110011111111010010001111111010010001100111010000001000010112111222221212221211121221211112122112121212222221122122212111112112112111111111111111111111111111111", "positions_angstrom": [[4.331, 1.769, 10.639], [2.198, 7.783, 10.151], [5.717, 5.662, 11.831], [7.817, 4.798, 8.235], [10.337, 4.399, 12.512], [1.522, 1.25, 6.485], [5.402, 3.393, 7.978], [4.64, 0.647, 6.616], [6.171, 10.498, 12.865], [2.52, 8.545, 5.665], [4.075, 4.866, 9.958], [1.077, 5.396, 6.965], [4.501, 0.434, 9.702], [9.558, 6.74, 8.196], [8.636, 4.002, 7.079], [9.426, 0.962, 9.394], [1.963, 7.554, 11.752], [3.071, 0.876, 6.371], [10.462, 2.067, 8.838], [4.544, 1.95, 13.374], [2.048, 9.07, 12.428], [7.518, 6.672, 10.001], [5.264, 9.075, 17.115], [9.876, 5.926, 12.941], [8.966, 2.365, 11.538], [1.363, 0.054, 12.582], [5.564, 0.9, 14.002], [1.106, 8.886, 6.382], [8.347, 6.201, 12.416], [4.436, 5.568, 5.983], [0.708, 10.421, 5.922], [0.525, 2.908, 10.144], [4.964, 9.688, 5.982], [10.241, 6.297, 6.777], [1.336, 2.779, 5.879], [6.619, 9.682, 11.571], [4.144, 5.248, 11.521], [8.064, 10.262, 11.208], [3.645, 2.238, 12.055], [9.234, 0.825, 10.998], [3.194, 6.477, 12.067], [9.407, 4.887, 10.222], [2.011, 4.146, 6.511], [0.053, 0.164, 11.659], [1.316, 8.785, 8.009], [4.153, 4.334, 8.463], [2.323, 1.317, 12.233], [5.995, 3.208, 6.454], [0.04, 7.7, 5.999], [4.352, 5.691, 7.604], [0.527, 6.92, 12.275], [9.652, 6.032, 14.559], [7.597, 3.036, 6.348], [9.241, 5.176, 6.11], [3.066, 10.179, 9.622], [9.932, 3.647, 11.13], [7.04, 6.621, 11.557], [9.753, 3.099, 7.82], [6.619, 8.125, 11.953], [5.626, 4.54, 5.589], [3.855, 8.33, 7.903], [4.02, 8.399, 6.274], [4.667, 7.1, 5.538], [5.421, 1.825, 5.85], [1.115, 1.322, 8.03], [5.568, 9.936, 10.385], [2.792, 3.655, 7.865], [5.012, 0.698, 8.2], [2.661, 8.774, 8.926], [3.067, 4.83, 5.469], [3.554, 3.858, 12.159], [8.626, 5.834, 9.165], [10.242, 2.626, 20.073], [2.573, 0.591, 17.127], [2.248, 2.057, 25.529], [2.641, 8.385, 18.188], [3.437, 1.385, 20.609], [9.76, 5.51, 21.667], [7.498, 8.454, 25.102], [2.246, 5.868, 24.007], [0.497, 8.455, 25.105], [0.498, 3.204, 25.104], [7.498, 6.981, 23.714], [9.988, 10.014, 19.368], [0.497, 9.706, 23.52], [0.128, 4.903, 16.638], [0.498, 1.733, 23.715], [5.749, 7.309, 25.528], [0.498, 4.456, 23.522], [0.086, 3.474, 18.097], [9.245, 9.748, 25.476], [8.594, 4.368, 17.875], [2.025, 5.604, 21.778], [4.309, 6.552, 17.056], [9.246, 2.057, 25.528], [0.68, 4.911, 19.503], [3.998, 8.454, 25.106], [7.496, 1.732, 23.714], [3.916, 5.006, 21.28], [5.747, 5.868, 24.006], [7.925, 10.05, 17.719], [8.88, 7.771, 20.602], [5.669, 5.857, 21.934], [8.324, 6.98, 16.968], [2.247, 7.308, 25.531], [10.416, 7.665, 18.502], [5.746, 0.619, 24.004], [9.247, 7.307, 25.53], [2.689, 3.186, 21.08], [1.865, 0.349, 19.691], [3.995, 4.454, 23.523], [8.545, 8.34, 18.639], [7.497, 9.705, 23.519], [1.294, 9.726, 18.122], [3.995, 9.704, 23.521], [4.004, 6.421, 19.913], [2.245, 9.749, 25.479], [2.247, 0.619, 24.005], [0.498, 6.982, 23.715], [9.247, 0.619, 24.003], [5.747, 2.058, 25.529], [5.747, 4.5, 25.481], [6.618, 7.713, 19.249], [7.452, 5.376, 20.04], [7.497, 3.204, 25.105], [3.998, 1.732, 23.716], [7.48, 2.544, 19.73], [3.997, 6.98, 23.718], [7.495, 4.455, 23.521], [2.244, 4.499, 25.482], [7.021, 7.107, 21.153], [9.248, 5.868, 24.006], [0.696, 10.032, 21.342], [7.583, 4.475, 15.477], [1.281, 8.239, 21.007], [5.764, 3.438, 15.874], [4.442, 7.906, 18.73], [9.247, 4.497, 25.478], [2.245, 0.563, 21.992], [8.853, 1.091, 19.971], [5.748, 9.75, 25.478], [0.658, 4.023, 21.407], [0.22, 6.769, 20.325], [3.997, 3.203, 25.106], [9.452, 0.576, 21.775], [2.595, 6.861, 14.896], [4.212, 6.541, 15.318], [4.659, 9.74, 19.8], [5.617, 9.31, 15.693], [3.136, 1.955, 17.508], [4.753, 4.897, 14.799], [7.17, 10.33, 20.176], [0.222, 10.131, 16.413], [0.871, 0.273, 14.131], [0.176, 0.811, 15.416], [5.381, 7.981, 14.858], [6.613, 1.969, 17.23], [7.033, 9.817, 15.458], [7.903, 0.923, 16.586], [8.925, 5.439, 16.258], [9.175, 1.741, 17.664], [5.812, 10.003, 20.798], [0.628, 2.15, 15.874], [6.71, 4.045, 19.177], [6.606, 1.818, 14.843], [5.222, 3.82, 20.158], [5.909, 4.471, 17.591], [3.98, 2.578, 16.372], [9.117, 0.945, 15.089], [4.705, 10.39, 15.017], [2.025, 2.93, 17.949], [4.058, 1.799, 18.732], [5.945, 8.742, 21.653], [5.294, 0.75, 21.574]]}, "structure_after_r2SCAN": {"cell_angstrom": [10.5, 10.5, 31.0], "elements": "O O O O O Si O Si O O O O Si O Si O Si O Si O O O O Si O Si Si Si O Si O O O Si O Si Si O Si Si O O Si O O Si O Si O O O O O O O Si Si O O O O Si O O O O O O Si O O Si O O O O Hf O Hf Hf Hf Hf O O O O O O O Hf O O O O O O Hf O Hf Hf O O O O O O Hf O O O O Hf O Hf O O O Hf O Hf O O O O Hf O O O O O Hf Hf Hf O O Hf Hf O O Hf O Hf Hf Hf O O W O P P O O O O P O O O W W O P O W O O O O O O O O O O", "tags": "111010001010100110011111111010010001111111010010001100111010000001000010112111222221212221211121221211112122112121212222221122122212111112112112111111111111111111111111111111", "positions_angstrom": [[4.382, 1.748, 10.631], [2.286, 7.658, 10.041], [5.825, 5.656, 11.824], [7.817, 4.798, 8.235], [10.444, 4.417, 12.473], [1.522, 1.25, 6.485], [5.402, 3.393, 7.978], [4.64, 0.647, 6.616], [6.342, 10.542, 12.926], [2.52, 8.545, 5.665], [4.124, 4.802, 9.978], [1.077, 5.396, 6.965], [4.524, 0.406, 9.712], [9.558, 6.74, 8.196], [8.636, 4.002, 7.079], [9.49, 0.941, 9.434], [2.086, 7.489, 11.644], [3.071, 0.876, 6.371], [10.462, 2.067, 8.838], [4.286, 1.534, 13.366], [2.221, 9.035, 12.192], [7.58, 6.708, 10.033], [6.24, 9.346, 17.272], [10.034, 5.954, 12.899], [9.068, 2.333, 11.577], [1.505, -0.017, 12.439], [5.712, 1.094, 13.952], [1.106, 8.886, 6.382], [8.461, 6.222, 12.475], [4.436, 5.568, 5.983], [0.708, 10.421, 5.922], [0.55, 2.944, 10.102], [4.964, 9.688, 5.982], [10.241, 6.297, 6.777], [1.336, 2.779, 5.879], [6.661, 9.693, 11.611], [4.262, 5.188, 11.543], [8.081, 10.263, 11.144], [3.642, 2.163, 12.038], [9.3, 0.786, 11.04], [3.273, 6.406, 12.021], [9.368, 4.857, 10.23], [2.011, 4.146, 6.511], [0.052, 0.051, 11.765], [1.316, 8.785, 8.009], [4.153, 4.334, 8.463], [2.225, 1.368, 11.991], [5.995, 3.208, 6.454], [0.04, 7.7, 5.999], [4.352, 5.691, 7.604], [0.627, 6.93, 12.145], [10.098, 6.145, 14.518], [7.597, 3.036, 6.348], [9.241, 5.176, 6.11], [3.07, 10.172, 9.621], [9.974, 3.642, 11.125], [7.14, 6.635, 11.602], [9.753, 3.099, 7.82], [6.707, 8.133, 12.016], [5.626, 4.54, 5.589], [3.855, 8.33, 7.903], [4.02, 8.399, 6.274], [4.667, 7.1, 5.538], [5.421, 1.825, 5.85], [1.115, 1.322, 8.03], [5.55, 9.9, 10.456], [2.792, 3.655, 7.865], [5.012, 0.698, 8.2], [2.661, 8.774, 8.926], [3.067, 4.83, 5.469], [3.768, 3.782, 12.231], [8.626, 5.834, 9.165], [11.046, 2.93, 20.278], [3.415, 0.791, 17.243], [3.19, 2.298, 25.687], [3.564, 8.646, 18.346], [4.37, 1.642, 20.742], [10.681, 5.757, 21.849], [8.44, 8.696, 25.26], [3.188, 6.109, 24.164], [1.44, 8.697, 25.262], [1.44, 3.445, 25.262], [8.44, 7.223, 23.872], [10.908, 10.252, 19.52], [1.439, 9.947, 23.677], [0.856, 5.018, 16.619], [1.44, 1.974, 23.872], [6.691, 7.551, 25.686], [1.44, 4.697, 23.679], [0.847, 3.862, 18.378], [10.188, 9.99, 25.633], [9.389, 4.594, 18.02], [2.937, 5.854, 21.922], [5.306, 6.802, 17.238], [10.189, 2.298, 25.686], [1.592, 5.183, 19.689], [4.94, 8.696, 25.263], [8.439, 1.973, 23.872], [4.838, 5.237, 21.449], [6.689, 6.109, 24.164], [8.874, 10.198, 17.87], [9.8, 7.958, 20.75], [6.584, 6.076, 22.094], [9.208, 7.169, 17.074], [3.189, 7.549, 25.688], [11.348, 7.852, 18.679], [6.689, 0.86, 24.161], [10.19, 7.549, 25.687], [3.548, 3.424, 21.235], [2.788, 0.576, 19.836], [4.938, 4.695, 23.681], [9.474, 8.492, 18.786], [8.439, 9.946, 23.676], [2.199, 9.976, 18.257], [4.938, 9.946, 23.678], [4.967, 6.635, 20.051], [3.187, 9.991, 25.636], [3.189, 0.86, 24.162], [1.44, 7.224, 23.873], [10.19, 0.861, 24.161], [6.69, 2.3, 25.686], [6.689, 4.741, 25.638], [7.539, 7.913, 19.386], [8.285, 5.539, 20.166], [8.44, 3.445, 25.262], [4.94, 1.973, 23.873], [8.285, 2.613, 19.63], [4.939, 7.222, 23.876], [8.437, 4.696, 23.679], [3.187, 4.74, 25.639], [7.938, 7.283, 21.287], [10.19, 6.11, 24.163], [1.648, 10.295, 21.502], [8.3, 4.608, 15.637], [2.226, 8.505, 21.186], [6.483, 3.621, 15.842], [5.373, 8.154, 18.884], [10.189, 4.739, 25.635], [3.196, 0.832, 22.137], [9.759, 1.295, 20.142], [6.69, 9.991, 25.635], [1.576, 4.254, 21.623], [1.169, 7.025, 20.542], [4.94, 3.445, 25.263], [10.393, 0.823, 21.932], [3.559, 7.24, 15.096], [5.175, 6.901, 15.498], [5.599, 10.02, 19.932], [6.527, 9.669, 15.848], [3.866, 2.212, 17.576], [5.617, 5.263, 14.904], [8.112, 10.531, 20.368], [1.009, 10.369, 16.511], [1.397, -0.049, 14.056], [1.098, 0.864, 15.302], [6.331, 8.323, 15.002], [7.627, 2.067, 16.822], [7.907, 10.214, 15.527], [9.041, 1.049, 16.716], [9.668, 5.596, 16.325], [10.195, 1.982, 17.806], [6.738, 10.22, 20.968], [1.822, 2.136, 15.402], [7.509, 4.18, 19.331], [6.592, 2.383, 14.307], [6.099, 3.916, 20.441], [6.667, 4.453, 17.776], [4.698, 2.85, 16.454], [10.01, 1.219, 15.131], [5.468, 10.661, 15.3], [2.641, 3.084, 17.932], [4.764, 2.159, 18.83], [6.847, 8.932, 21.78], [6.236, 0.971, 21.74]]}, "run_times": ["melt and quench of 2 cells with the learned potential PET-MAD, 64 runs (174 atoms): 2,220 to 6,675 s each on 4 vCPUs (AMD EPYC, Intel Xeon).", "r²SCAN relaxation, 128 runs (174 atoms): 137 to 687 s each on 16 vCPUs (AMD EPYC, Intel Xeon).", "HSE06 single point, 4 runs (174 atoms): 412 to 804 s each on 16 vCPUs (AMD EPYC, Intel Xeon)."]}